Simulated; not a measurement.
{"formula": "KZn4(BO3)3", "space_group": "P2/c", "property": "relaxed structure and ground state", "method": {"name": "revPBE", "program": "dft", "in_general": "The crystal is relaxed with density functional theory in a plane-wave PAW code, using revPBE, a GGA functional, with spin. DFT starts from a learned potential's guess (PET-MAD or PET-OMat) where that lies near the starting structure, and from the starting structure too where the guess goes far. A few collinear magnetic orders are tried wherever a moment survives, and the relaxation keeps the starting symmetry unless such an order lowers it. All this is at 0 K, for perfectly ordered crystals, without zero-point energy, spin–orbit coupling, a Hubbard U or long-range dispersion forces."}, "structure": {"cell": {"a": 7.105, "b": 5.081, "c": 12.998, "beta": 94.61}, "sites": [["K", "2e", 0, 0.1832, 0.25], ["Zn", "4g", 0.2096, 0.3384, 0.558], ["Zn", "4g", 0.4896, 0.1454, 0.1239], ["B", "2f", 0.5, 0.6494, 0.25], ["B", "4g", 0.1859, 0.1463, 0.9534], ["O", "2f", 0.5, 0.3741, 0.25], ["O", "4g", 0.0316, 0.2348, 0.895], ["O", "4g", 0.2627, 0.1065, 0.4348], ["O", "4g", 0.2752, 0.2926, 0.0349], ["O", "4g", 0.41, 0.2135, 0.6678]], "relaxed_in": "revPBE", "starting_structure": "a measured one from the Crystallography Open Database", "before_relaxation": {"space_group": "P2/c", "cell": {"a": 6.882, "b": 4.994, "c": 12.575, "beta": 92.95}, "sites": [["K", "2e", 0, 0.2044, 0.25], ["Zn", "4g", 0.2083, 0.3351, 0.5602], ["Zn", "4g", 0.4894, 0.1532, 0.1239], ["B", "2f", 0.5, 0.6592, 0.25], ["B", "4g", 0.1901, 0.1554, 0.9513], ["O", "2f", 0.5, 0.3815, 0.25], ["O", "4g", 0.0417, 0.2567, 0.8897], ["O", "4g", 0.2575, 0.1056, 0.4347], ["O", "4g", 0.2755, 0.2961, 0.035], ["O", "4g", 0.4067, 0.204, 0.668]]}}, "values": {"volume_Å3_per_atom": 13.76, "density_g_per_cm3": 3.39, "formation_energy_eV_per_atom": -1.843, "band_gap_eV": 2.88, "least_direct_gap_eV": 2.93, "magnetic_order": "none"}, "measured": ["Measured at an unlisted temperature: a = 6.882 Å, b = 4.994 Å, c = 12.575 Å and β = 92.95° (Chen et al., Solid State Sciences, 2004; COD 1510922). The relaxed volume is 8.4% larger. In the measured cell, the relaxed fractional coordinates put every atom within 0.15 Å of its measured place."], "notes_on_the_results": {"notes": ["Relaxed KZn₄(BO₃)₃: space group P2/c, 34 atoms in the primitive cell, 13.76 Å³ per atom, 3.39 g/cm³", "Neighbours: K has 12 O (4 at 2.84 to 2.95 and 8 at 3.50 to 3.77 Å) [2 more O at 4.42 Å]. Zn1 and Zn2 have 4 O at 1.94 to 2.05 Å [ZnO₄ tetrahedron, angles 102 to 122°]. B1 and B2 have 3 O at 1.36 to 1.42 Å. O1 and O5 have 1 B at 1.39 to 1.40 Å and 2 Zn at 2.01 to 2.03 Å. O2 has 1 B at 1.36 Å, 1 Zn at 1.94 Å (B–O–Zn 127°) and 2 K at 2.84 and 3.50 Å. O3 has 1 B at 1.42 Å, 2 Zn at 1.98 and 2.05 Å and 1 K at 2.95 Å. O4 has 1 B at 1.40 Å, 2 Zn at 1.96 and 1.98 Å and 1 K at 3.58 Å. The shortest Zn–Zn distance is 3.23 Å, K–B 3.31 Å and K–Zn 3.86 Å.", "Formation energy: −1.843 eV per atom, from bcc K (space group Im-3m), hcp Zn (space group P6_3/mmc), α-rhombohedral B (space group R-3m) and O₂ molecules.", "Magnetism: no moments survive from a start with parallel spins.", "Band gap (revPBE): 2.88 eV, indirect, from the zone-boundary point k = (0.5, 0.5, 0) to Γ. The least direct gap is 2.93 eV, at Γ. Here k is in the reciprocal axes of the conventional cell."]}, "run_times": {"this_calculation": ["The learned potential PET-MAD, first guess at the structure, which DFT may not use (34 atoms): 19 s on 4 vCPUs (Intel Xeon).", "revPBE single point (34 atoms, 24 k-points, spin-polarised): 19 s on 4 vCPUs (AMD EPYC).", "revPBE single point (34 atoms, 80 k-points): 8 s on 16 vCPUs (AMD EPYC).", "revPBE relaxation (34 atoms, 24 k-points, 8 steps): 11 s on 16 vCPUs (AMD EPYC).", "revPBE single point with band energies, 3 runs (34 atoms, 24 k-points): from 5 s (bands at 15 k-points) to 9 s (bands at 56 k-points) on 16 vCPUs (AMD EPYC), summing to 21 s.", "Together these used 13 vCPU-minutes."]}}